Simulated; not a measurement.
{"formula": "YMgAlS4", "space_group": "Imma", "property": "spin–orbit splittings at the band edges", "method": {"name": "r²SCAN with spin–orbit coupling", "program": "dft", "known_error": "In our tests on 11 semiconductors with no atom heavier than tellurium, r²SCAN's split-off energies were typically 5% under the measured ones (in Carrier and Wei, arXiv:cond-mat/0403409), while its gaps are usually too narrow, and its spin splittings have had only one test against measurement (Sakano et al., arXiv:1205.3005)."}, "notes": ["The bands, and so the gap, were made self-consistent with spin–orbit coupling, with no atom moved.", "The crystal has an inversion, which with time reversal keeps every level twofold, so no band's spins are split.", "The remaining notes are on the crystal's structure and ground state.", "The gap in r²SCAN is typically 20 to 30% too narrow, by our tests."], "caution": "Some of these results are doubtful; see the notes after them.", "structure": {"cell": {"a": 7.511, "b": 7.547, "c": 10.607}, "sites": [["Y", "4a", 0, 0, 0], ["Mg", "4c", 0.25, 0.25, 0.25], ["Al", "4e", 0, 0.25, 0.6297], ["S", "8h", 0, 0.0063, 0.2549], ["S", "8i", 0.2427, 0.25, 0.4975]], "relaxed_in": "r²SCAN", "starting_structure": "a calculated one from the Alexandria database"}, "values": {"r²SCAN_gap_without_the_coupling_eV": 1.64, "r²SCAN_gap_with_the_coupling_eV": 1.62, "valence_top_at": "Γ", "conduction_bottom_at": "Γ", "valence_spin_splitting_meV": 0, "valence_spin_splitting_coefficient_α_eV_Å": 0, "conduction_spin_splitting_meV": 0, "conduction_spin_splitting_coefficient_α_eV_Å": 0}, "ground_state": {"method": "r²SCAN", "program": "dft", "energy_above_hull_meV_per_atom": 63, "magnetic_order": "none"}, "notes_on_the_results": {"notes": ["Without the coupling, the valence edge at Γ has three levels within 44 meV. With it, the second pair of levels there lies 32 meV lower than the first, and the third 110 meV lower. The closest fit to one threefold level has a split-off energy of 89 meV. That doesn't count as a value, since without the coupling another level lies only 229 meV beyond them, and may be among those pairs.", "Without the coupling, the conduction edge isn't a threefold level that lies clear of the other bands, so it gets no split-off energy."]}, "run_times": {"this_property": ["r²SCAN+SOC single point with band energies (14 atoms, 3×3×3 k-mesh, with a search for the band edges over many further k-points): 9 s on 16 vCPUs (AMD EPYC)."]}}